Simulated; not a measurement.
{"formula": "MnPtGa", "space_group": "P-6m2", "property": "plasma frequency and Fermi velocity", "method": {"name": "r²SCAN", "program": "The DFT code and BoltzTraP2 26.3.1", "known_error": "In our tests on 28 metals, its plasma frequencies missed the measured ones by 13% in the median and were mostly too high, most of all in the magnets Fe and FeSn, at 1.7 and 2.6 times the measured."}, "notes": ["BoltzTraP2 interpolated the bands from 324 irreducible k-points. The sums over the Fermi surface are at 300 K, without spin–orbit coupling. The plasma frequency is Drude's, unscreened. All electrons are taken to have one mean free path λ, which isn't calculated. Correlations that make electrons heavier are left out.", "These are the figures of the magnetic order that is given, and can change much with that order.", "The remaining notes are on the crystal's structure and ground state.", "r²SCAN can give a metal moments that are too large, or that the real one lacks, and can choose the wrong order.", "r²SCAN's large moments on Mn made several metals' volumes over 5% too large in our tests."], "values": {"plasma_frequency_eV": 6.01, "rms_fermi_velocity_1e5_m_per_s": 7.56, "resistivity_times_mean_free_path_1e-16_ohm_m2": 11.4, "lowest_plasma_frequency_eV": 5.1, "highest_plasma_frequency_eV": 6.42, "resistivity_times_mean_free_path_along_best_axis_1e-16_ohm_m2": 10.7, "resistivity_times_mean_free_path_along_worst_axis_1e-16_ohm_m2": 13.0, "spin_polarisation_of_current_percent": 34}, "structure": {"cell": {"a": 4.298, "c": 2.861}, "sites": [["Mn", "1a", 0, 0, 0], ["Pt", "1d", "1/3", "2/3", 0.5], ["Ga", "1f", "2/3", "1/3", 0.5]], "relaxed_in": "r²SCAN", "starting_structure": "a calculated one from the Alexandria database"}, "ground_state": {"method": "r²SCAN", "program": "dft", "energy_above_hull_meV_per_atom": 73, "magnetic_order": "ferromagnetic"}, "notes_on_the_results": {"notes": ["The plasma frequency is 6.42 eV in the ab plane and 5.10 along c, with a root mean square of 6.01.", "The resistivity times λ is 10.7 × 10⁻¹⁶ Ω m² in the ab plane and 13.0 along c, with a harmonic mean of 11.4.", "The mean plasma frequency is 4.93 eV for the majority spin and 3.44 eV for the minority spin, which add in squares. In these sums the two spins have 0.15 and 0.22 states per eV and atom, with root-mean-square velocities of 9.79 and 5.59 × 10⁵ m/s. With one relaxation time, the current's spin polarisation is 34%, in favour of the majority spin.", "The remaining notes are on the crystal's structure and ground state.", "The crystal lies 73 meV per atom above another structure of this formula, a measured one (COD 1523336) in space group P6_3/mmc."]}, "run_times": {"this_property": ["r²SCAN single point with band energies, 3 runs (3 atoms, 5,888 k-points, spin-polarised): from 59 s (bands at 324 k-points) to 80 s (bands at 320 k-points) on 4 vCPUs (Intel Xeon), summing to 3.4 min.", "BoltzTraP2, band interpolation and Boltzmann transport, 2 runs (3 atoms, 5 bands): 8 s (144 irreducible k-points) and 10 s (324 irreducible k-points) on 4 vCPUs (AMD EPYC).", "Together these used 15 vCPU-minutes."]}}